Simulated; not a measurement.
{"formula": "Li8AmO6", "space_group": "R-3", "property": "Bader charges", "method": {"name": "r²SCAN, with Bader's analysis of the density", "program": "our DFT code", "known_error": "In our tests on over 100 crystals, our DFT code's and VASP's mean charges of an element differed by 0.01 e in the median, and by about 0.3 e at most, in perchlorates, where our DFT code's match a calculation with all the electrons."}, "notes": ["A Bader charge is not an oxidation state: in a salt it's usually smaller, and in an alloy it also counts how the atoms share the space.", "Our own script averages the atoms' charges, and gives any maximum of the density on a bond between two like atoms of a non-metal or metalloid to those atoms.", "The values leave out spin–orbit coupling.", "The remaining notes are on the crystal's structure and ground state.", "Nearly all the compounds of Am from which the hull is built are copies of like elements' compounds, so a missing competing phase is likelier than usual.", "A partly filled 5f shell has several states in r²SCAN, and a calculation can end in one that is up to 0.1 eV per atom above the lowest, with another gap and another ranking of the magnetic orders. In our tests against measurement, r²SCAN bound trivalent americium too weakly, by about 0.8 eV for each Am atom, and tetravalent by 0.4. So it can make americium divalent where it really isn't.", "r²SCAN puts the filled 5f levels of americium too high and the empty ones too low, so the real gap may be much wider than r²SCAN's, as it was by 1.5 to 2 eV in our tests of three dioxides.", "With spin–orbit coupling a gap in r²SCAN is usually too narrow, so it needn't be nearer the real one than the gap without.", "r²SCAN can choose the wrong magnetic order, or give one to a crystal that really has none."], "caution": "The crystal's structure or ground state is in some doubt; see the notes after the results.", "structure": {"cell": {"a": 5.529, "c": 16.209}, "sites": [["Li", "6c", 0, 0, 0.3584], ["Li", "18f", 0.0195, 0.3097, 0.2095], ["Am", "3a", 0, 0, 0], ["O", "18f", 0.0096, 0.3611, 0.7531]], "relaxed_in": "r²SCAN", "starting_structure": "a guess, made by putting other elements into another crystal's structure, with its cell estimated from like compounds, by learned potentials and a fit to DFT's volumes"}, "values": {"mean_charges_e": {"Li": 0.88, "Am": 2.22, "O": -1.54}, "mean_basin_volumes_Å3": {"Li": 3.0, "Am": 15.7, "O": 17.2}}, "ground_state": {"method": "r²SCAN", "program": "our DFT code", "energy_above_hull_meV_per_atom": 10, "magnetic_order": "ferromagnetic", "kind_of_order_is_decided_in_this_method": false}, "notes_on_the_results": {"notes": ["The remaining notes are on the crystal's structure and ground state.", "The ground state's moments on americium are the spins alone, without the orbital moments that spin–orbit coupling brings. The real moments on americium, and their order, may be quite different, or they may vanish.", "The magnetic order is undecided, since the lowest states are too close to rank with confidence.", "The gap depends on the order: in r²SCAN and on the same k-points, another state, with opposed spins and no net moment, has a gap that is 0.07 eV wider."]}, "run_times": {"this_property": ["Our DFT code, r²SCAN single point with Bader charges (15 atoms, 400 k-points, spin-polarised): 18 s on 16 vCPUs (Intel Xeon)."]}}